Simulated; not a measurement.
{"material": "ScCu₂Ga on 6H-SiC(000-1)", "family": "contacts to silicon carbide", "design": {"semiconductor": "6H-SiC", "face": "(000-1)", "contact": "ScCu2Ga"}, "name": "ScCu₂Ga on 6H-SiC(000-1)", "semiconductor": "6H-SiC", "semiconductor_face": "(000-1)", "contact": "ScCu2Ga", "contact_structure": "relaxed from COD 1524876", "contact_space_group": "Fm-3m", "spin": "none, so any magnetic order is left out", "terminating_element": null, "segregated_element": null, "method": "Periodic cells of alternating semiconductor and contact, each with two interfaces and its own orientation of the contact, which takes the strain. The learned potential PET-MAD chose each cell's endings and arrangement. Our DFT code then relaxed all but the semiconductor's middle in r²SCAN (PAW, 480 eV). A barrier joins r²SCAN's Fermi level to the bulk's HSE06 band edges through the electrostatic potential in that middle, with spin–orbit coupling in the valence edge. It is the named face's, and the interface energy is the mean of that face's and the opposite one's. The interface energy is against the bulk semiconductor and the strained contact, whose strain energy is the learned potential's, at the chemical potentials given, which are in the middle of any range that is left free, and against the pure element for any added atoms. That with no reservoir has each cell at the potentials that favour it least, of those that the two crystals allow. A relaxation has settled once its forces are under 0.12 eV/Å and the next step promises under 0.03 eV, or once they are under 0.35 eV/Å and two steps have gained under 0.03 eV.", "check_against_measurements": {"summary": "This method failed its comparison with measurements on such contacts. Against 8 published barriers of cleanly laid or reacted contacts on bare 6H-SiC, it was 0.39 eV off (root mean square), and 0.18 eV too high on average. Seven more, on oxygen-covered 3C-SiC, were 0.71 eV too low. Over all 15, the difference between two contacts was 0.51 eV off, which is worse than the 0.41 eV of predicting none, and had the right sign in only 12 of 23 pairs that differ by 0.2 eV or more. Most compounds, and interface energies, are unchecked. The calculated gaps are 0.11 to 0.14 eV under the measured ones in Hara's thesis (Kyoto University). So these values are this method's, and aren't known to be a real contact's.", "properties": {}}, "notes": ["on this polar face the barrier is rough, as the potential's slope in the semiconductor's middle is followed in a straight line to the face", "every interface is clean and at 0 K; the search lets the outer 3 to 4 Å of each crystal mix, which for a reactive metal can take up most or all of the contact, as that may be only 11 Å thick", "the search is short and can miss the lowest arrangement, and the barriers have no image lowering or band bending", "the k-mesh is shifted to leave out the zone's centre, so states at a band's very edge aren't sampled; a negative barrier means that the Fermi level lies in the band, and its size is rough", "VASP supplied the band edges' small steps from the k-mesh to the true extrema, and the spin–orbit shift", "the search could add or remove outer atoms, so the element that meets the contact needn't be the one that usually ends this face"], "electron_barrier_eV": 0.89, "hole_barrier_eV": 2.02, "hse06_band_gap_eV": 2.91, "interface_energy_J_per_m2": 0.93, "interface_energy_with_no_reservoir_J_per_m2": 1.71, "values_are": "means over the cells", "cells_without_a_result": 0, "barrier_standard_error_eV": 0.19, "barrier_standard_error_is": "from the 0.27 eV by which such a contact's cells usually scatter", "chemical_potentials_against_the_elements_eV": {"Si": -0.36, "C": -0.36, "Sc": -0.55, "Cu": -0.27, "Ga": -0.55}, "cells": [{"contact_face": "(111)", "contact_strains_percent": [-6.1, -6.1], "area_angstrom2": 57.4, "formula": "C63Cu24Ga12Sc18Si62", "electron_barrier_eV": 0.84, "hole_barrier_eV": 2.07, "interface_energy_J_per_m2": 0.79, "rough_electron_barrier_at_the_opposite_face_eV": 1.57, "k_mesh": [4, 4, 1], "largest_force_eV_per_angstrom": 0.118, "relaxation_settled": true, "thickest_mixed_layer_angstrom": 0.0, "contact_atoms": 54, "contact_atoms_over_3.6_angstrom_from_the_semiconductors": 40, "structure_from_the_learned_potential": {"lattice_angstrom": [[6.153, 5.329, 0.0], [-7.692, 2.664, 0.0], [3.839, 0.438, 36.943]], "species": ["Cu", "Cu", "Cu", "Ga", "Ga", "Ga", "Ga", "Cu", "Cu", "Sc", "Sc", "Sc", "Cu", "Cu", "Cu", "Sc", "Si", "Si", "Si", "Si", "Si", "Si", "C", "C", "C", "C", "C", "C", "C", "Si", "Si", "Si", "Si", "Si", "Si", "Si", "C", "C", "C", "C", "C", "C", "C", "Si", "Si", "Si", "Si", "Si", "Si", "Si", "C", "C", "C", "C", "C", "C", "C", "Si", "Si", "Si", "Si", "Si", "Si", "Si", "C", "C", "C", "C", "C", "C", "C", "Si", "Si", "Si", "Si", "Si", "Si", "Si", "C", "C", "C", "C", "C", "C", "C", "Si", "Si", "Si", "Si", "Si", "Si", "Si", "C", "C", "C", "C", "C", "C", "C", "Si", "Si", "Si", "Si", "Si", "Si", "Si", "C", "C", "C", "C", "C", "C", "C", "Si", "Si", "Si", "Si", "Si", "Si", "Si", "C", "C", "C", "C", "C", "C", "C", "Si", "Si", "Si", "Si", "Si", "Si", "Si", "C", "C", "C", "C", "C", "C", "C", "Sc", "Sc", "Sc", "Sc", "Sc", "Sc", "Cu", "Cu", "Cu", "Cu", "Cu", "Cu", "Cu", "Cu", "Ga", "Ga", "Ga", "Ga", "Sc", "Sc", "Sc", "Sc", "Cu", "Cu", "Cu", "Cu", "Ga", "Ga", "Ga", "Ga", "Cu", "Cu", "Cu", "Cu", "Sc", "Sc", "Sc", "Sc"], "cartesian_positions_angstrom": [[-5.322, 3.048, -14.851], [-2.402, 5.794, -14.873], [-1.491, 1.894, -14.817], [0.003, 0.018, -14.768], [-0.703, 4.102, -14.656], [3.004, 2.72, -14.635], [2.329, 6.582, -14.642], [1.533, 4.459, -13.635], [-3.08, 3.574, -13.38], [1.492, 1.297, -12.631], [-1.168, 6.069, -12.637], [4.289, 5.97, -12.63], [-0.611, 3.222, -12.422], [1.544, 6.911, -12.403], [3.665, 3.205, -12.395], [1.536, 4.444, -10.808], [-0.079, 1.846, -10.392], [4.6, 4.344, -10.385], [0.092, 7.145, -10.384], [-1.508, 4.357, -10.378], [-4.556, 4.51, -10.372], [-3.165, 1.794, -10.376], [-1.579, 0.849, -9.865], [-6.17, 3.615, -9.865], [-1.48, 6.204, -9.863], [-3.075, 3.554, -9.765], [3.146, 3.523, -9.669], [1.531, 6.296, -9.671], [-0.063, 3.512, -9.669], [-1.558, 0.882, -7.908], [-6.151, 3.576, -7.908], [-1.52, 6.206, -7.906], [-3.075, 3.554, -7.865], [3.079, 3.557, -7.85], [0.002, 3.552, -7.851], [1.536, 6.218, -7.852], [-1.538, 7.995, -7.306], [-3.055, 5.333, -7.244], [-4.627, 2.682, -7.246], [-1.546, 2.647, -7.243], [3.079, 5.334, -7.234], [-0.003, 5.33, -7.234], [1.541, 2.663, -7.234], [-4.62, 2.675, -5.353], [-3.066, 5.329, -5.352], [-1.542, 2.657, -5.352], [-0.001, 5.333, -5.347], [0.001, 0.002, -5.374], [1.539, 2.663, -5.348], [3.08, 5.331, -5.348], [-6.159, 3.553, -4.719], [3.08, 3.551, -4.719], [-3.076, 3.553, -4.715], [-1.535, 6.224, -4.719], [-1.534, 0.884, -4.719], [-0.003, 3.553, -4.719], [1.54, 6.222, -4.719], [-6.153, 3.553, -2.831], [3.077, 3.553, -2.831], [-3.077, 3.553, -2.831], [-1.538, 6.217, -2.831], [-1.538, 0.888, -2.831], [0.0, 3.553, -2.831], [1.538, 6.217, -2.831], [0.0, 1.776, -2.204], [1.538, 4.441, -2.204], [-4.615, 4.441, -2.204], [4.615, 4.441, -2.204], [-3.077, 1.776, -2.204], [-1.538, 4.441, -2.204], [0.0, 7.105, -2.204], [0.0, 1.776, -0.317], [1.538, 4.441, -0.317], [-4.615, 4.441, -0.317], [4.615, 4.441, -0.317], [-3.077, 1.776, -0.317], [-1.538, 4.441, -0.317], [0.0, 7.105, -0.317], [-4.615, 2.664, 0.307], [-3.077, 5.329, 0.307], [-1.538, 2.664, 0.307], [0.0, 5.329, 0.307], [0.0, 0.0, 0.307], [1.538, 2.664, 0.307], [3.077, 5.329, 0.307], [-4.615, 2.664, 2.2], [-3.077, 5.329, 2.2], [-1.538, 2.664, 2.2], [0.0, 5.329, 2.2], [0.0, 0.0, 2.2], [1.538, 2.664, 2.2], [3.077, 5.329, 2.2], [0.0, 1.776, 2.831], [1.538, 4.441, 2.831], [-4.615, 4.441, 2.831], [4.615, 4.441, 2.831], [-3.077, 1.776, 2.831], [-1.538, 4.441, 2.831], [0.0, 7.105, 2.831], [0.0, 1.774, 4.717], [1.538, 4.438, 4.713], [-4.614, 4.437, 4.715], [4.613, 4.439, 4.715], [-3.076, 1.774, 4.712], [-1.538, 4.44, 4.715], [-0.001, 7.104, 4.713], [-6.152, 3.55, 5.351], [3.075, 3.548, 5.349], [-3.074, 3.55, 5.349], [-1.54, 6.217, 5.348], [-1.539, 0.885, 5.351], [-0.0, 3.551, 5.351], [1.538, 6.215, 5.34], [1.538, 6.214, 7.211], [-1.538, 6.222, 7.225], [3.067, 3.546, 7.226], [-3.07, 3.543, 7.226], [-6.151, 3.548, 7.23], [-0.001, 3.552, 7.23], [-1.542, 0.883, 7.23], [-4.606, 2.653, 7.849], [3.064, 5.321, 7.849], [0.001, 5.338, 7.849], [-3.078, 5.325, 7.851], [1.533, 2.66, 7.864], [-1.536, 2.657, 7.865], [0.0, 0.001, 7.863], [-4.586, 2.646, 9.73], [0.001, 5.356, 9.73], [3.049, 5.311, 9.73], [-3.076, 5.324, 9.726], [1.489, 2.65, 9.754], [0.015, 0.047, 9.751], [-1.501, 2.624, 9.756], [-6.112, 3.547, 10.398], [-0.017, 3.587, 10.4], [-1.561, 0.852, 10.4], [3.053, 3.545, 10.413], [-1.53, 6.237, 10.411], [-3.06, 3.532, 10.413], [1.539, 6.214, 10.472], [-4.648, 4.522, 11.986], [4.706, 4.426, 11.979], [-1.592, 4.366, 11.99], [0.046, 7.301, 12.121], [1.337, 4.369, 12.142], [-2.921, 1.633, 12.137], [0.0, 1.804, 13.659], [-3.895, 3.11, 13.995], [3.099, 4.509, 13.991], [-0.733, 5.74, 13.99], [1.538, 6.228, 14.44], [2.209, 2.278, 14.597], [5.468, 4.972, 14.578], [-1.52, 3.464, 14.61], [-3.076, 5.342, 14.562], [-6.094, 2.675, 15.134], [0.747, 4.065, 15.166], [-2.341, 1.303, 15.154], [3.179, 4.311, 16.666], [-0.944, 5.791, 16.664], [0.004, 1.779, 16.61], [-3.774, 3.274, 16.677], [-6.12, 2.667, 17.909], [-2.326, 1.339, 17.903], [-3.081, 5.336, 18.146], [0.763, 4.039, 17.904], [5.394, 4.914, 18.683], [1.55, 6.237, 18.68], [2.282, 2.226, 18.7], [-1.536, 3.559, 18.707], [3.071, 4.442, 19.377], [-0.743, 5.8, 19.382], [-0.021, 1.8, 19.342], [-3.849, 3.124, 19.44], [0.768, 3.996, 20.69], [-3.03, 5.406, 20.776], [-2.282, 1.29, 20.689], [-6.222, 2.711, 20.691]]}, "structure_relaxed_in_r2scan": {"lattice_angstrom": [[6.153, 5.329, 0.0], [-7.692, 2.664, 0.0], [3.676, 0.402, 36.893]], "species": ["Cu", "Cu", "Cu", "Ga", "Ga", "Ga", "Ga", "Cu", "Cu", "Sc", "Sc", "Sc", "Cu", "Cu", "Cu", "Sc", "Si", "Si", "Si", "Si", "Si", "Si", "C", "C", "C", "C", "C", "C", "C", "Si", "Si", "Si", "Si", "Si", "Si", "Si", "C", "C", "C", "C", "C", "C", "C", "Si", "Si", "Si", "Si", "Si", "Si", "Si", "C", "C", "C", "C", "C", "C", "C", "Si", "Si", "Si", "Si", "Si", "Si", "Si", "C", "C", "C", "C", "C", "C", "C", "Si", "Si", "Si", "Si", "Si", "Si", "Si", "C", "C", "C", "C", "C", "C", "C", "Si", "Si", "Si", "Si", "Si", "Si", "Si", "C", "C", "C", "C", "C", "C", "C", "Si", "Si", "Si", "Si", "Si", "Si", "Si", "C", "C", "C", "C", "C", "C", "C", "Si", "Si", "Si", "Si", "Si", "Si", "Si", "C", "C", "C", "C", "C", "C", "C", "Si", "Si", "Si", "Si", "Si", "Si", "Si", "C", "C", "C", "C", "C", "C", "C", "Sc", "Sc", "Sc", "Sc", "Sc", "Sc", "Cu", "Cu", "Cu", "Cu", "Cu", "Cu", "Cu", "Cu", "Ga", "Ga", "Ga", "Ga", "Sc", "Sc", "Sc", "Sc", "Cu", "Cu", "Cu", "Cu", "Ga", "Ga", "Ga", "Ga", "Cu", "Cu", "Cu", "Cu", "Sc", "Sc", "Sc", "Sc"], "cartesian_positions_angstrom": [[-5.228, 3.122, -14.867], [-2.202, 5.874, -15.493], [-1.357, 1.947, -14.694], [0.084, 0.018, -14.653], [-0.627, 4.199, -14.667], [3.307, 2.781, -14.555], [2.422, 6.635, -14.486], [1.638, 4.448, -13.648], [-3.058, 3.553, -13.229], [1.561, 1.272, -12.602], [-1.348, 6.027, -12.642], [4.308, 6.02, -12.528], [-0.572, 3.226, -12.446], [1.475, 6.845, -12.336], [3.558, 3.221, -12.241], [1.489, 4.443, -10.773], [-0.082, 1.841, -10.403], [4.609, 4.347, -10.365], [0.055, 7.135, -10.399], [-1.527, 4.339, -10.398], [-4.568, 4.48, -10.35], [-3.183, 1.804, -10.363], [-1.59, 0.85, -9.866], [-6.19, 3.6, -9.854], [-1.494, 6.189, -9.851], [-3.082, 3.547, -9.736], [3.136, 3.515, -9.676], [1.51, 6.304, -9.663], [-0.088, 3.5, -9.65], [-1.569, 0.88, -7.907], [-6.162, 3.571, -7.905], [-1.528, 6.194, -7.902], [-3.083, 3.548, -7.853], [3.068, 3.554, -7.851], [-0.009, 3.546, -7.839], [1.523, 6.216, -7.845], [-1.548, 7.989, -7.304], [-3.068, 5.329, -7.239], [-4.636, 2.678, -7.236], [-1.554, 2.642, -7.23], [3.07, 5.33, -7.235], [-0.011, 5.325, -7.224], [1.532, 2.658, -7.231], [-4.627, 2.672, -5.35], [-3.071, 5.329, -5.351], [-1.548, 2.651, -5.347], [-0.008, 5.328, -5.345], [-0.005, -0.002, -5.374], [1.535, 2.658, -5.348], [3.076, 5.33, -5.349], [-6.165, 3.55, -4.716], [3.075, 3.55, -4.717], [-3.081, 3.552, -4.713], [-1.54, 6.222, -4.716], [-1.538, 0.88, -4.716], [-0.006, 3.549, -4.715], [1.535, 6.218, -4.716], [-6.153, 3.553, -2.831], [3.077, 3.553, -2.831], [-3.077, 3.553, -2.831], [-1.538, 6.217, -2.831], [-1.538, 0.888, -2.831], [0.0, 3.553, -2.831], [1.538, 6.217, -2.831], [0.0, 1.776, -2.204], [1.538, 4.441, -2.204], [-4.615, 4.441, -2.204], [4.615, 4.441, -2.204], [-3.077, 1.776, -2.204], [-1.538, 4.441, -2.204], [0.0, 7.105, -2.204], [0.0, 1.776, -0.317], [1.538, 4.441, -0.317], [-4.615, 4.441, -0.317], [4.615, 4.441, -0.317], [-3.077, 1.776, -0.317], [-1.538, 4.441, -0.317], [0.0, 7.105, -0.317], [-4.615, 2.664, 0.307], [-3.077, 5.329, 0.307], [-1.538, 2.664, 0.307], [0.0, 5.329, 0.307], [0.0, 0.0, 0.307], [1.538, 2.664, 0.307], [3.077, 5.329, 0.307], [-4.615, 2.664, 2.2], [-3.077, 5.329, 2.2], [-1.538, 2.664, 2.2], [0.0, 5.329, 2.2], [0.0, 0.0, 2.2], [1.538, 2.664, 2.2], [3.077, 5.329, 2.2], [0.0, 1.776, 2.831], [1.538, 4.441, 2.831], [-4.615, 4.441, 2.831], [4.615, 4.441, 2.831], [-3.077, 1.776, 2.831], [-1.538, 4.441, 2.831], [0.0, 7.105, 2.831], [0.0, 1.776, 4.718], [1.538, 4.439, 4.715], [-4.614, 4.439, 4.717], [4.614, 4.44, 4.716], [-3.075, 1.776, 4.715], [-1.538, 4.441, 4.717], [-0.001, 7.105, 4.715], [-6.152, 3.551, 5.348], [3.077, 3.55, 5.348], [-3.075, 3.552, 5.348], [-1.54, 6.217, 5.348], [-1.539, 0.886, 5.348], [-0.0, 3.553, 5.348], [1.539, 6.216, 5.338], [1.538, 6.215, 7.216], [-1.538, 6.222, 7.233], [3.072, 3.547, 7.234], [-3.071, 3.548, 7.234], [-6.151, 3.549, 7.234], [0.001, 3.554, 7.234], [-1.54, 0.886, 7.234], [-4.606, 2.654, 7.85], [3.065, 5.324, 7.85], [0.004, 5.339, 7.848], [-3.076, 5.327, 7.862], [1.536, 2.661, 7.859], [-1.535, 2.66, 7.859], [0.001, 0.001, 7.859], [-4.596, 2.648, 9.739], [0.002, 5.348, 9.737], [3.056, 5.315, 9.738], [-3.073, 5.324, 9.752], [1.496, 2.655, 9.752], [0.017, 0.038, 9.752], [-1.506, 2.628, 9.751], [-6.12, 3.548, 10.391], [-0.012, 3.582, 10.384], [-1.555, 0.858, 10.389], [3.054, 3.549, 10.404], [-1.525, 6.236, 10.405], [-3.06, 3.528, 10.404], [1.536, 6.214, 10.462], [-4.65, 4.503, 11.986], [4.694, 4.428, 11.978], [-1.573, 4.363, 11.996], [0.042, 7.301, 12.145], [1.354, 4.376, 12.145], [-2.93, 1.646, 12.134], [0.0, 1.801, 13.682], [-3.888, 3.105, 14.005], [3.106, 4.517, 13.996], [-0.72, 5.735, 14.003], [1.542, 6.228, 14.426], [2.219, 2.282, 14.594], [5.483, 4.967, 14.58], [-1.52, 3.467, 14.625], [-3.068, 5.347, 14.439], [-6.062, 2.658, 15.174], [0.759, 4.09, 15.196], [-2.353, 1.299, 15.169], [3.204, 4.283, 16.681], [-0.974, 5.782, 16.695], [0.02, 1.773, 16.555], [-3.74, 3.334, 16.713], [-6.108, 2.665, 17.899], [-2.327, 1.357, 17.898], [-3.082, 5.345, 18.271], [0.754, 4.037, 17.93], [5.398, 4.901, 18.652], [1.563, 6.243, 18.69], [2.298, 2.224, 18.73], [-1.557, 3.594, 18.807], [3.057, 4.466, 19.419], [-0.684, 5.816, 19.497], [-0.02, 1.806, 19.159], [-3.86, 3.111, 19.543], [0.733, 3.85, 20.709], [-3.048, 5.483, 20.909], [-2.149, 1.294, 20.68], [-6.343, 2.828, 20.696]]}}, {"contact_face": "(111)", "contact_strains_percent": [6.4, 6.4], "area_angstrom2": 73.8, "formula": "C81Cu25Ga12Sc17Si82", "electron_barrier_eV": 0.93, "hole_barrier_eV": 1.98, "interface_energy_J_per_m2": 1.07, "rough_electron_barrier_at_the_opposite_face_eV": 0.96, "k_mesh": [4, 4, 1], "largest_force_eV_per_angstrom": 0.097, "relaxation_settled": true, "thickest_mixed_layer_angstrom": 0.6, "contact_atoms": 54, "contact_atoms_over_3.6_angstrom_from_the_semiconductors": 33, "structure_from_the_learned_potential": {"lattice_angstrom": [[9.23, 0.0, 0.0], [4.615, 7.993, 0.0], [4.664, 0.06, 34.745]], "species": ["Ga", "Ga", "Ga", "Ga", "Cu", "Sc", "Sc", "Sc", "Sc", "Si", "Cu", "Cu", "Cu", "Cu", "Si", "Si", "Si", "Si", "Si", "Si", "Si", "Si", "Si", "C", "C", "C", "C", "C", "C", "C", "C", "C", "Si", "Si", "Si", "Si", "Si", "Si", "Si", "Si", "Si", "C", "C", "C", "C", "C", "C", "C", "C", "C", "Si", "Si", "Si", "Si", "Si", "Si", "Si", "Si", "Si", "C", "C", "C", "C", "C", "C", "C", "C", "C", "Si", "Si", "Si", "Si", "Si", "Si", "Si", "Si", "Si", "C", "C", "C", "C", "C", "C", "C", "C", "C", "Si", "Si", "Si", "Si", "Si", "Si", "Si", "Si", "Si", "C", "C", "C", "C", "C", "C", "C", "C", "C", "Si", "Si", "Si", "Si", "Si", "Si", "Si", "Si", "Si", "C", "C", "C", "C", "C", "C", "C", "C", "C", "Si", "Si", "Si", "Si", "Si", "Si", "Si", "Si", "Si", "C", "C", "C", "C", "C", "C", "C", "C", "C", "Si", "Si", "Si", "Si", "Si", "Si", "Si", "Si", "Si", "C", "C", "C", "C", "C", "C", "C", "C", "C", "Si", "Si", "Si", "Si", "Si", "Si", "Si", "Si", "Si", "C", "C", "C", "C", "C", "C", "C", "C", "C", "Cu", "Cu", "Cu", "Sc", "Sc", "Sc", "Cu", "Sc", "Sc", "Ga", "Ga", "Ga", "Ga", "Cu", "Cu", "Cu", "Cu", "Sc", "Sc", "Sc", "Sc", "Cu", "Cu", "Cu", "Cu", "Ga", "Ga", "Ga", "Ga", "Cu", "Cu", "Cu", "Cu", "Sc", "Sc", "Sc", "Sc", "Cu", "Cu", "Cu", "Cu"], "cartesian_positions_angstrom": [[7.706, 2.672, -14.581], [10.41, 6.619, -14.466], [5.146, 6.898, -14.468], [3.202, 2.706, -14.435], [8.948, 7.151, -12.725], [7.486, 0.656, -12.709], [5.978, 3.692, -12.642], [9.254, 3.909, -12.63], [1.634, 0.922, -12.57], [6.836, 6.285, -12.723], [4.351, 1.561, -12.464], [4.408, 6.098, -12.211], [3.019, 3.749, -12.191], [11.11, 6.009, -12.174], [9.216, 1.784, -10.494], [6.077, 1.77, -10.464], [9.238, 7.099, -10.408], [7.664, 4.473, -10.42], [3.154, 1.808, -10.381], [4.558, 4.476, -10.349], [12.311, 7.069, -10.348], [6.18, 7.049, -10.375], [10.804, 4.449, -10.334], [1.556, 0.89, -9.882], [7.67, 0.892, -9.865], [9.223, 3.559, -9.836], [6.12, 3.563, -9.831], [10.769, 6.217, -9.7], [4.625, 0.869, -9.703], [4.626, 6.232, -9.704], [7.709, 6.21, -9.724], [3.079, 3.553, -9.678], [7.685, 0.893, -7.917], [1.543, 0.887, -7.915], [9.229, 3.556, -7.903], [6.142, 3.555, -7.892], [4.622, 0.88, -7.84], [7.697, 6.218, -7.848], [10.77, 6.217, -7.827], [4.621, 6.217, -7.828], [3.084, 3.555, -7.814], [7.689, 2.667, -7.301], [9.23, 0.017, -7.281], [10.759, 2.656, -7.273], [6.169, 0.005, -7.247], [3.068, 0.005, -7.249], [6.161, 5.32, -7.245], [4.625, 2.66, -7.239], [9.23, 5.318, -7.245], [3.08, 5.334, -7.222], [0.004, 0.008, -5.36], [1.532, 2.661, -5.356], [3.08, 5.332, -5.335], [3.072, 0.005, -5.348], [4.62, 2.665, -5.342], [6.16, 5.322, -5.346], [6.162, 0.004, -5.348], [7.692, 2.666, -5.371], [9.229, 5.323, -5.347], [7.698, 0.893, -4.729], [9.227, 3.55, -4.728], [10.765, 6.218, -4.721], [1.539, 0.891, -4.726], [3.074, 3.551, -4.725], [4.623, 6.22, -4.726], [4.617, 0.886, -4.724], [6.158, 3.549, -4.724], [7.694, 6.22, -4.726], [7.692, 0.888, -2.831], [9.23, 3.553, -2.831], [10.768, 6.217, -2.831], [1.538, 0.888, -2.831], [3.077, 3.553, -2.831], [4.615, 6.217, -2.831], [4.615, 0.888, -2.831], [6.153, 3.553, -2.831], [7.692, 6.217, -2.831], [6.153, 1.776, -2.204], [7.692, 4.441, -2.204], [9.23, 7.105, -2.204], [9.23, 1.776, -2.204], [10.768, 4.441, -2.204], [12.307, 7.105, -2.204], [3.077, 1.776, -2.204], [4.615, 4.441, -2.204], [6.153, 7.105, -2.204], [6.153, 1.776, -0.317], [7.692, 4.441, -0.317], [9.23, 7.105, -0.317], [9.23, 1.776, -0.317], [10.768, 4.441, -0.317], [12.307, 7.105, -0.317], [3.077, 1.776, -0.317], [4.615, 4.441, -0.317], [6.153, 7.105, -0.317], [0.0, 0.0, 0.307], [1.538, 2.664, 0.307], [3.077, 5.329, 0.307], [3.077, 0.0, 0.307], [4.615, 2.664, 0.307], [6.153, 5.329, 0.307], [6.153, 0.0, 0.307], [7.692, 2.664, 0.307], [9.23, 5.329, 0.307], [0.0, 0.0, 2.2], [1.538, 2.664, 2.2], [3.077, 5.329, 2.2], [3.077, 0.0, 2.2], [4.615, 2.664, 2.2], [6.153, 5.329, 2.2], [6.153, 0.0, 2.2], [7.692, 2.664, 2.2], [9.23, 5.329, 2.2], [6.153, 1.776, 2.831], [7.692, 4.441, 2.831], [9.23, 7.105, 2.831], [9.23, 1.776, 2.831], [10.768, 4.441, 2.831], [12.307, 7.105, 2.831], [3.077, 1.776, 2.831], [4.615, 4.441, 2.831], [6.153, 7.105, 2.831], [6.15, 1.771, 4.717], [7.689, 4.44, 4.717], [9.228, 7.103, 4.716], [9.231, 1.772, 4.716], [10.769, 4.439, 4.714], [12.309, 7.101, 4.712], [3.076, 1.771, 4.718], [4.612, 4.439, 4.716], [6.152, 7.104, 4.717], [7.692, 0.881, 5.34], [9.232, 3.551, 5.339], [10.769, 6.217, 5.343], [1.539, 0.884, 5.359], [3.075, 3.546, 5.35], [4.617, 6.216, 5.353], [4.612, 0.882, 5.36], [6.148, 3.55, 5.344], [7.689, 6.219, 5.355], [9.235, 3.55, 7.215], [7.696, 0.881, 7.215], [10.771, 6.217, 7.22], [6.148, 3.548, 7.221], [3.074, 3.544, 7.232], [4.62, 6.215, 7.235], [7.688, 6.22, 7.237], [4.607, 0.883, 7.244], [1.543, 0.883, 7.244], [7.689, 2.659, 7.802], [9.226, 5.336, 7.84], [3.077, 5.324, 7.842], [6.15, 0.003, 7.861], [1.538, 2.654, 7.866], [0.005, -0.001, 7.867], [4.614, 2.654, 7.871], [6.162, 5.323, 7.871], [7.69, 7.987, 7.916], [7.717, 2.642, 9.669], [3.084, 5.323, 9.715], [9.251, 5.308, 9.717], [6.18, -0.003, 9.743], [10.711, 2.68, 9.76], [9.213, 0.023, 9.761], [6.153, 5.304, 9.759], [4.623, 2.667, 9.758], [3.068, -0.006, 9.828], [9.193, 3.556, 10.327], [10.779, 6.212, 10.371], [7.692, 0.908, 10.389], [6.191, 3.518, 10.387], [3.061, 3.555, 10.389], [4.612, 6.215, 10.388], [1.513, 0.896, 10.504], [4.625, 0.889, 10.509], [7.697, 6.192, 10.504], [11.099, 4.733, 11.99], [12.299, 6.907, 11.89], [4.566, 4.397, 11.822], [7.83, 4.302, 11.962], [6.233, 1.761, 12.034], [9.363, 7.023, 12.06], [8.985, 1.544, 12.172], [5.918, 7.035, 12.149], [2.883, 1.983, 12.096], [10.052, 3.652, 13.784], [5.671, 3.952, 13.885], [7.932, -0.057, 14.01], [3.124, -0.005, 14.009], [3.553, 5.308, 13.885], [0.956, 1.181, 14.359], [7.93, 5.465, 14.395], [5.43, 0.979, 14.508], [7.766, 2.569, 15.105], [10.538, 6.185, 15.168], [3.238, 2.696, 15.274], [5.564, 6.546, 15.463], [8.54, 7.587, 16.186], [5.529, 3.854, 16.309], [12.453, 7.987, 16.546], [9.998, 3.65, 16.256], [0.878, 1.288, 17.143], [3.275, 5.313, 17.255], [5.645, 1.344, 17.131], [7.925, 5.196, 17.002], [7.951, 2.56, 17.803], [10.321, 6.737, 17.84], [3.561, 2.782, 17.826], [5.194, 6.871, 17.992], [5.712, 4.16, 18.879], [7.762, 8.009, 18.662], [10.12, 4.086, 18.827], [12.386, 8.033, 19.322], [0.931, 1.376, 20.033], [3.283, 5.3, 20.0], [5.312, 1.545, 19.727], [7.926, 5.302, 20.381]]}, "structure_relaxed_in_r2scan": {"lattice_angstrom": [[9.23, 0.0, 0.0], [4.615, 7.993, 0.0], [4.742, 0.024, 34.825]], "species": ["Ga", "Ga", "Ga", "Ga", "Cu", "Sc", "Sc", "Sc", "Sc", "Si", "Cu", "Cu", "Cu", "Cu", "Si", "Si", "Si", "Si", "Si", "Si", "Si", "Si", "Si", "C", "C", "C", "C", "C", "C", "C", "C", "C", "Si", "Si", "Si", "Si", "Si", "Si", "Si", "Si", "Si", "C", "C", "C", "C", "C", "C", "C", "C", "C", "Si", "Si", "Si", "Si", "Si", "Si", "Si", "Si", "Si", "C", "C", "C", "C", "C", "C", "C", "C", "C", "Si", "Si", "Si", "Si", "Si", "Si", "Si", "Si", "Si", "C", "C", "C", "C", "C", "C", "C", "C", "C", "Si", "Si", "Si", "Si", "Si", "Si", "Si", "Si", "Si", "C", "C", "C", "C", "C", "C", "C", "C", "C", "Si", "Si", "Si", "Si", "Si", "Si", "Si", "Si", "Si", "C", "C", "C", "C", "C", "C", "C", "C", "C", "Si", "Si", "Si", "Si", "Si", "Si", "Si", "Si", "Si", "C", "C", "C", "C", "C", "C", "C", "C", "C", "Si", "Si", "Si", "Si", "Si", "Si", "Si", "Si", "Si", "C", "C", "C", "C", "C", "C", "C", "C", "C", "Si", "Si", "Si", "Si", "Si", "Si", "Si", "Si", "Si", "C", "C", "C", "C", "C", "C", "C", "C", "C", "Cu", "Cu", "Cu", "Sc", "Sc", "Sc", "Cu", "Sc", "Sc", "Ga", "Ga", "Ga", "Ga", "Cu", "Cu", "Cu", "Cu", "Sc", "Sc", "Sc", "Sc", "Cu", "Cu", "Cu", "Cu", "Ga", "Ga", "Ga", "Ga", "Cu", "Cu", "Cu", "Cu", "Sc", "Sc", "Sc", "Sc", "Cu", "Cu", "Cu", "Cu"], "cartesian_positions_angstrom": [[7.678, 2.684, -14.609], [10.316, 6.627, -14.509], [5.102, 6.942, -14.513], [3.086, 2.758, -14.527], [8.894, 7.229, -12.718], [7.414, 0.669, -12.71], [5.987, 3.68, -12.598], [9.221, 3.932, -12.631], [1.637, 0.915, -12.555], [6.763, 6.298, -12.793], [4.207, 1.662, -12.564], [4.319, 6.037, -12.343], [2.989, 3.86, -12.337], [11.042, 6.044, -12.234], [9.201, 1.791, -10.514], [6.08, 1.772, -10.459], [9.256, 7.087, -10.418], [7.668, 4.442, -10.415], [3.178, 1.81, -10.41], [4.541, 4.483, -10.364], [12.323, 7.054, -10.378], [6.193, 7.031, -10.396], [10.827, 4.451, -10.36], [1.56, 0.884, -9.901], [7.672, 0.887, -9.854], [9.237, 3.555, -9.818], [6.113, 3.561, -9.816], [10.785, 6.21, -9.673], [4.632, 0.86, -9.698], [4.638, 6.231, -9.688], [7.716, 6.193, -9.726], [3.083, 3.544, -9.66], [7.683, 0.886, -7.921], [1.551, 0.886, -7.935], [9.237, 3.555, -7.906], [6.137, 3.556, -7.898], [4.627, 0.878, -7.847], [7.703, 6.208, -7.86], [10.78, 6.214, -7.823], [4.624, 6.219, -7.828], [3.084, 3.552, -7.816], [7.688, 2.665, -7.295], [9.236, 0.019, -7.274], [10.762, 2.651, -7.261], [6.168, 0.001, -7.227], [3.072, -0.002, -7.25], [6.161, 5.321, -7.234], [4.625, 2.658, -7.225], [9.236, 5.317, -7.232], [3.088, 5.329, -7.203], [0.004, 0.01, -5.365], [1.534, 2.655, -5.359], [3.081, 5.329, -5.331], [3.072, -0.0, -5.356], [4.622, 2.662, -5.343], [6.158, 5.324, -5.347], [6.161, 0.002, -5.345], [7.691, 2.664, -5.374], [9.232, 5.322, -5.347], [7.697, 0.893, -4.722], [9.229, 3.546, -4.723], [10.769, 6.217, -4.711], [1.539, 0.887, -4.718], [3.075, 3.547, -4.716], [4.621, 6.224, -4.718], [4.615, 0.884, -4.717], [6.159, 3.55, -4.717], [7.694, 6.217, -4.718], [7.692, 0.888, -2.831], [9.23, 3.553, -2.831], [10.768, 6.217, -2.831], [1.538, 0.888, -2.831], [3.077, 3.553, -2.831], [4.615, 6.217, -2.831], [4.615, 0.888, -2.831], [6.153, 3.553, -2.831], [7.692, 6.217, -2.831], [6.153, 1.776, -2.204], [7.692, 4.441, -2.204], [9.23, 7.105, -2.204], [9.23, 1.776, -2.204], [10.768, 4.441, -2.204], [12.307, 7.105, -2.204], [3.077, 1.776, -2.204], [4.615, 4.441, -2.204], [6.153, 7.105, -2.204], [6.153, 1.776, -0.317], [7.692, 4.441, -0.317], [9.23, 7.105, -0.317], [9.23, 1.776, -0.317], [10.768, 4.441, -0.317], [12.307, 7.105, -0.317], [3.077, 1.776, -0.317], [4.615, 4.441, -0.317], [6.153, 7.105, -0.317], [0.0, 0.0, 0.307], [1.538, 2.664, 0.307], [3.077, 5.329, 0.307], [3.077, 0.0, 0.307], [4.615, 2.664, 0.307], [6.153, 5.329, 0.307], [6.153, 0.0, 0.307], [7.692, 2.664, 0.307], [9.23, 5.329, 0.307], [0.0, 0.0, 2.2], [1.538, 2.664, 2.2], [3.077, 5.329, 2.2], [3.077, 0.0, 2.2], [4.615, 2.664, 2.2], [6.153, 5.329, 2.2], [6.153, 0.0, 2.2], [7.692, 2.664, 2.2], [9.23, 5.329, 2.2], [6.153, 1.776, 2.831], [7.692, 4.441, 2.831], [9.23, 7.105, 2.831], [9.23, 1.776, 2.831], [10.768, 4.441, 2.831], [12.307, 7.105, 2.831], [3.077, 1.776, 2.831], [4.615, 4.441, 2.831], [6.153, 7.105, 2.831], [6.152, 1.772, 4.719], [7.692, 4.439, 4.719], [9.229, 7.101, 4.718], [9.232, 1.772, 4.719], [10.771, 4.437, 4.717], [12.309, 7.099, 4.715], [3.076, 1.773, 4.72], [4.614, 4.439, 4.718], [6.152, 7.103, 4.719], [7.692, 0.878, 5.337], [9.234, 3.55, 5.34], [10.77, 6.214, 5.339], [1.541, 0.882, 5.352], [3.078, 3.548, 5.347], [4.617, 6.214, 5.35], [4.612, 0.882, 5.347], [6.15, 3.551, 5.34], [7.688, 6.216, 5.347], [9.231, 3.544, 7.227], [7.693, 0.876, 7.221], [10.771, 6.211, 7.224], [6.153, 3.543, 7.227], [3.078, 3.543, 7.238], [4.618, 6.212, 7.244], [7.688, 6.215, 7.236], [4.61, 0.877, 7.237], [1.54, 0.88, 7.247], [7.687, 2.648, 7.805], [9.226, 5.334, 7.831], [3.077, 5.322, 7.849], [6.146, -0.007, 7.85], [1.543, 2.652, 7.857], [0.002, -0.004, 7.867], [4.619, 2.647, 7.855], [6.159, 5.319, 7.87], [7.694, 7.982, 7.89], [7.707, 2.629, 9.688], [3.075, 5.315, 9.744], [9.249, 5.294, 9.714], [6.171, -0.009, 9.741], [10.712, 2.677, 9.756], [9.214, 0.022, 9.774], [6.149, 5.296, 9.773], [4.624, 2.656, 9.75], [3.064, -0.014, 9.805], [9.192, 3.548, 10.286], [10.771, 6.2, 10.383], [7.677, 0.892, 10.375], [6.186, 3.51, 10.379], [3.079, 3.542, 10.377], [4.614, 6.212, 10.402], [1.528, 0.88, 10.455], [4.618, 0.882, 10.477], [7.695, 6.185, 10.48], [11.128, 4.968, 12.222], [12.324, 7.079, 11.905], [4.437, 4.327, 11.9], [7.887, 4.265, 11.98], [6.192, 1.775, 12.107], [9.321, 7.046, 12.034], [8.833, 1.623, 12.575], [5.94, 7.036, 12.155], [2.812, 1.946, 12.039], [10.068, 3.667, 13.844], [5.75, 4.118, 13.903], [7.912, -0.084, 14.118], [3.183, 0.061, 14.006], [3.626, 5.43, 13.966], [1.055, 1.226, 14.483], [7.934, 5.568, 14.32], [5.484, 0.879, 14.609], [7.777, 2.605, 15.132], [10.46, 6.162, 15.233], [3.362, 2.757, 15.201], [5.625, 6.615, 15.513], [8.427, 7.591, 16.259], [5.539, 3.938, 16.35], [12.4, 7.976, 16.598], [10.131, 3.533, 16.295], [0.834, 1.254, 17.245], [3.252, 5.362, 17.308], [5.586, 1.396, 17.167], [7.925, 5.178, 16.988], [7.916, 2.632, 17.814], [10.264, 6.773, 17.888], [3.439, 2.835, 17.814], [5.204, 6.825, 18.032], [5.657, 4.134, 18.925], [7.758, 8.023, 18.768], [10.12, 4.072, 18.884], [12.424, 8.036, 19.37], [0.949, 1.385, 20.105], [3.285, 5.258, 20.08], [5.339, 1.514, 19.806], [7.919, 5.33, 20.275]]}}], "notes_on_the_results": {"notes": ["the search could add or remove atoms at the chemical potentials given, as if from a reservoir, and the interface energy includes what that gained; had the two crystals been their only source, with pure elements left over, the same cells would give 1.71 J/m², or less if those elements reacted in turn"]}, "run_times": ["structure search with the learned potential PET-MAD, 2 runs (179 to 217 atoms): 1,007 to 1,126 s each on 16 vCPUs (AMD EPYC, Intel Xeon).", "r²SCAN relaxation in our DFT code, 2 runs (179 to 217 atoms): 327 to 468 s each on 16 vCPUs (Intel Xeon).", "r²SCAN single point in our DFT code (179 atoms): 1,843 s on 16 vCPUs (Intel Xeon).", "r²SCAN single point in our DFT code (217 atoms): 314 s on 16 vCPUs (Intel Xeon)."]}